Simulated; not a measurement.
{"formula": "YF3", "space_group": "P6_3/m", "property": "point defect", "of": {"defect": "Ca on Y's site"}, "method": {"name": "r²SCAN supercell at one k-point, searched from several starting structures in PBEsol, relaxed in VASP, given its energies by single points in our DFT code, corrected for its size, and set against HSE06's band edges", "program": "VASP 6.6.1 for the supercells' structures, with our DFT code for their energies, our DFT code for the band edges and the permittivity, and pydefect 0.10.1 for the correction", "known_error": "Twenty-four acceptors' levels were 0.26 eV from measured ones on average, and mostly too deep, and localised holes were up to 0.8 eV too deep; formation energies were 0.5 eV off for Schottky and Frenkel pairs, nearly all in halides, and a like calculation of neutral oxygen vacancies was 0.8 eV off. All those tests but the oxygen vacancies' had VASP's energies for the supercells, and not our DFT code's. The cells weren't relaxed again in our DFT code, which would usually change the energies only slightly. A capture's relaxation and emission peak are more sensitive to that."}, "notes": ["Charges from +1 to −1 were calculated, in a supercell of 72 atoms whose images lie 10.2 Å apart. There, at one mean-value k-point, away from Γ, VASP relaxed eleven defect structures with PBEsol, and then, with r²SCAN, the best at each charge that the defect held. A relaxation stops, often at its first step in the second functional, once it is predicted to gain under 4 meV more in the first or 8 meV in the second, and that gain is counted. One that runs out of steps may have up to 50 meV left. The size correction (after Kumagai and Oba) uses a static permittivity of 6.4 to 9.0 by axis.", "The remaining notes are on the crystal's structure and ground state.", "The gap of a halide in r²SCAN is typically 25 to 35% too narrow, by our tests."], "caution": "Some of these results are doubtful; see the notes after them.", "structure": {"cell": {"a": 5.872, "c": 3.576}, "sites": [["Y", "2c", "1/3", "2/3", 0.25], ["F", "6h", 0.4053, 0.0855, 0.25]], "relaxed_in": "r²SCAN", "starting_structure": "a calculated one from the Open Quantum Materials Database"}, "values": {"host_band_gap_eV": 10.43, "stable_charges": [0, -1], "further_charges_may_be_stable": true, "transition_levels": [{"charges": "0/-1", "above_valence_band_eV": 2.54, "below_conduction_band_eV": 7.89, "kind": "hole localised at the defect"}], "formation_energy_with_fermi_level_at_valence_band_top_eV": {"0": 0.98, "-1": 3.52}, "formation_energy_with_fermi_level_in_mid_gap_eV": -1.7, "growth_for_these_energies": {"favours_the_defect": "most", "chemical_potentials_from_elements_at_0_K_eV": {"Ca": -10.55, "Y": -14.6}, "in_equilibrium_with": ["F₂ gas at 1000 K and 1 bar", "solid CaF₂ from the Materials Project"]}, "unpaired_electrons": {"0": 1, "-1": 0}, "capture_of_a_carrier": {"charge_before": 0, "captures": "electron", "zero_phonon_line_eV": 7.89, "relaxation_energy_eV": 2.91, "mean_phonon_energy_meV": 48, "huang_rhys_factor": 60.3, "classical_barrier_to_nonradiative_capture_eV": 2.12, "emission_peak_if_radiative_eV": 4.97, "emission_width_at_300_K_eV": 1.03}}, "ground_state": {"method": "r²SCAN", "program": "our DFT code", "energy_above_hull_meV_per_atom": 18, "magnetic_order": "none"}, "notes_on_the_results": {"notes": ["Aligned by the mean electrostatic potential, HSE06's valence-band top lies 1.07 eV below r²SCAN's, and its conduction-band bottom 0.45 eV above r²SCAN's, whose gap is 8.91 eV with the supercell's settings. Unless it is said below, a deep level stays put while those edges move, so its depth changes by that edge's shift.", "The formation energies and levels are from single points in our DFT code with r²SCAN, at the same k-point, on the structures that VASP relaxed: the perfect cell's and the defect's at charges of +1, 0 and −1, and also as the trapped hole distorts it. The elements' energies are our DFT code's too, as the chemical potentials are. The structures, the spins, the orbitals that decide which states count and the relaxation that follows a capture are VASP's. So are r²SCAN's own gap and band edges above, and the energy by which the perfect crystal traps a carrier, which therefore compares only roughly with the energies here.", "At the level (0/−1) the hole is localised on a pair of F that were 2.63 Å apart. Its energy is taken from the orbital that it empties, in the distorted cell with that orbital filled, since r²SCAN would spread it out, and moves with the valence-band top from r²SCAN to HSE06. It isn't known whether the defect can turn positive, since no starting structure put a second hole into the first one's distortion.", "At a charge of −1, it has 9 F at 2.33 to 2.41 Å, where Y had 9 F at 2.28 to 2.33 Å. At a charge of 0 the defect has the localised hole. It is shared by two F, which close from 2.63 to 1.99 Å and hold 51% and 47% of its orbital.", "At a charge of 0 the defect can capture an electron from the conduction-band bottom, which frees 7.89 eV. The atoms then move, by 4.4 amu^½ Å in mass-weighted distance, and give 2.91 eV to phonons, so the emission peaks at 4.97 eV. Of that relaxation, 0.58 eV is the correction for the cell's size, mostly for the ions' polarisation beyond it. The motion and its forces are only those within the cell. By the forces that set off that motion, the phonons' mean energy is 48 meV, and so the Huang–Rhys factor is 60. That makes the band 0.88 eV wide at half its height in the cold, and 1.03 eV at 300 K. The two states' parabolas cross 2.1 eV up, which is the classical barrier to capture without light. Any error in HSE06's gap passes into these energies. Stiff modes rule the phonons' mean energy, so the Huang–Rhys factor is a lower bound. The electron is taken from its band's edge, though by this method it first traps itself in this crystal, by 0.99 eV, which would lower the zero-phonon line by as much. In our tests in GaN, this method's emission peaks were 0.15 to 0.9 eV too low.", "By this method a hole also traps itself in the perfect crystal, by 1.77 eV, so no more than the rest of its depth binds it to the defect.", "F₂ is taken as no richer than at 1000 K and 1 bar, and all else is at 0 K. With the Fermi level less than 6.91 eV below the conduction-band bottom its energy is below zero, so it would form until it had pushed the Fermi level back.", "Only the nearest neighbours are listed, so longer bonds may be left out. HSE06 often makes so wide a gap too narrow, by a few tenths of an eV or, in the widest, by over 2 eV, so levels may lie further from one edge or both than is given, and one just inside the true gap may be missed. The edges' error also passes into the formation energies of charged states, and of those with a shallow or localised carrier.", "The remaining notes are on the crystal's structure and ground state.", "The crystal lies 18 meV per atom above another structure of this formula, a measured one (COD 4124705) in space group Pnma."]}, "run_times": {"this_property": ["Our DFT code, r²SCAN single point (8 atoms, 112 k-points): 5 s on 4 vCPUs (AMD EPYC).", "Our DFT code, HSE06 single point with band energies (8 atoms, 96 k-points, bands at 1 k-point): 14 s on 16 vCPUs (AMD EPYC).", "Our DFT code, r²SCAN single point with band energies (8 atoms, 200 k-points, bands at 4 k-points): 6 s on 4 vCPUs (AMD EPYC).", "Our DFT code, r²SCAN DFPT Γ-point phonons, permittivity and Born charges with their ground state (8 atoms, 112 k-points, further k-points of its own for the field's response): 13 s on 16 vCPUs (AMD EPYC).", "pydefect, finite-size charge corrections, 19 runs: 2 to 4 s each on 4 vCPUs, summing to 50 s.", "Our DFT code, r²SCAN single point, 5 runs (72 atoms, 1 k-point): from 15 s (charged cell) to 47 s (spin-polarised) on 4 vCPUs (Intel Xeon), summing to 2.0 min.", "Our DFT code, r²SCAN single point with band energies (8 atoms, 200 k-points, bands at 19 k-points): 4 s on 4 vCPUs (Intel Xeon).", "Its runs, timed or not, include those on the perfect crystal, and any on an element, but not those behind its hull of competing phases."]}}